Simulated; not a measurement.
{"step": "H in the O vacancy + H on a nearby anion → the vacancy + H₂, in a cell of charge +2", "site": "a vacancy of O", "place": "2.4 Å into the bixbyite In₂O₃ from interface 1, bixbyite In₂O₃(001) under amorphous Al₂O₃", "stack": "amorphous Al₂O₃ on bixbyite In₂O₃(001)", "series": ["the reactions of one O vacancy (at O100, a vacancy of O) in a stack of amorphous Al₂O₃ on bixbyite In₂O₃(001), by the reagent", "the step H in the O vacancy + H on a nearby anion → the vacancy + H₂, in a cell of charge +2, at the O vacancy of bixbyite In₂O₃ in a stack of amorphous Al₂O₃ on bixbyite In₂O₃(001), by its depth at interface 1, bixbyite In₂O₃(001) under amorphous Al₂O₃"], "model": "The clean cell has 230 atoms and is 10.2 × 10.2 Å in the plane. It repeats 15 Å of bixbyite In₂O₃ and 12 Å of amorphous Al₂O₃, with no vacuum. The periodic stack has 15 Å of bixbyite In₂O₃(001), at its own lattice, and 12 Å of amorphous Al₂O₃, with two abrupt interfaces and no hydrogen. The glass was melted and quenched between the crystal's faces, with springs to keep the crystal whole, on the learned potential NEP89, and then annealed on the learned potential PET-MAD, while a restraint kept the layers from polarising along the normal. This one was chosen from 8 that r²SCAN relaxed, by their energies, gaps, built-in fields and odd coordinations. r²SCAN aged it by keeping whichever of 140 local disturbances lowered it, and relaxed its atoms and its period. It is one model of many possible local structures. The disorder of so small a cell leaves a built-in field of about 0.5 V/nm in the film, in HSE06, which shifts its levels with depth.", "method": "Plane-wave PAW DFT in our DFT code, with waves that fade out about a cutoff of 510 eV and end at 561, the one k-point (¼, ¼, ¼) and 0.01 eV of Gaussian smearing. A model of springs sketched routes for this step, with its possible partners and the sides from which they meet. A learned potential followed those, and proposed 4 routes. The meta-GGA r²SCAN took a single point at each one's top, and relaxed the ends of the lowest 3, with all atoms free in a fixed lattice. It ran a climbing-image nudged elastic band of five inner images on 1 of them. The screened hybrid HSE06 then relaxed that route's ends and band again. The values in the double range-separated hybrid HISS are single points on HSE06's structures. A charge's periodic images are removed by this study's own solution of Komsa and Pasquarello's model for layered dielectrics. A band edge is the bulk's in the same functional, lined up by the potential in its layer. Every functional's start, top and end were solved with a search for lower electronic states. This is one step at one site of one model, and another mechanism can be lower. The energies have no vibrations, tunnelling or temperature.", "known_errors": "Against 10 measured activation energies of H₂'s reaction with dangling bonds and of the H's loss, with zero-point terms, HSE06 was 0.35 eV off on average (16% of their size). That missed our marks, but beat predicting no change between like cases. The others' mean misses were: HISS 0.36 eV (17%), r²SCAN 0.39 eV (18%). At the Si and Ge of a channel, its barriers counted from H₂ in the gas were on average 0.33 eV too low (21%), and its energies to free an H atom 0.48 eV too high (18%). Some of the measured barriers count from H₂ dissolved in the oxide, which could move that first error by 0.1 eV (6%) either way. Those are all in Si, SiGe, SiC or SiO₂, and no other material's, passivant's or step's energy was checked. In 162 cases drawn at random, a wider search from another seed found a top over 0.1 eV lower in r²SCAN for 11, by up to 1.05 eV (65% of its barrier). In 124 cases, VASP's r²SCAN barrier on the same structures differed by 0.01 eV on average (0.9%).", "notes": ["In r²SCAN another route's start, with the reactants placed otherwise, lies 0.18 eV under this one's, so the barrier from there is that much higher.", "The two paths differ in whether In39–H231 and In34–O97 change, so some of the functionals' spread may come from that."], "conventions": "The reaction energy is the end's less the start's. Each is this route's own local minimum, with the reactants or the products side by side, and their lowest form can lie well under it. Atoms keep their numbers in the clean stack, but for added ones and the site's own H, which follow those, and z runs across the layers. Each near atom is given in one periodic image, so a bond may cross the cell's edge. An IAO charge is an atom's charge in our DFT code's intrinsic atomic orbitals. This thin cell's gap is wider than the bulk's, so it can hold a carrier on atoms that it would leave in a thick layer.", "bonds_in_HSE06": {"broken": ["In39–H231", "O97–H232"], "formed": ["H231–H232"]}, "barrier_eV": {"HSE06": 0.73, "HISS": 0.84, "r²SCAN": 0.61}, "reverse_barrier_eV": {"HSE06": 0.17, "HISS": 0.24, "r²SCAN": 0.15}, "reaction_energy_eV": {"HSE06": 0.56, "HISS": 0.6, "r²SCAN": 0.46}, "agreement_of_the_functionals": {"spread_of_the_barrier": "0.23 eV, or 32% of HSE06's barrier", "all_give_the_reaction_energy_one_sign": true}, "paths": {"HSE06": {"distance_along_it_angstrom": [0.0, 0.41, 0.8, 1.22, 1.63, 2.01, 2.47], "uncorrected_energy_eV": [0.0, 0.02, 0.05, 0.23, 0.74, 0.62, 0.57], "lengths_angstrom": {"In39–H231": [2.08, 2.06, 2.05, 2.11, 2.26, 2.31, 2.38], "In40–H231": [2.66, 2.64, 2.54, 2.49, 2.56, 2.53, 2.52], "In46–H231": [2.75, 2.71, 2.72, 2.96, 3.13, 3.0, 2.72], "In48–H231": [2.1, 2.14, 2.25, 2.37, 2.37, 2.4, 2.37], "O97–H232": [0.96, 0.97, 0.97, 1.0, 1.38, 1.8, 2.1], "H231–H232": [2.12, 1.93, 1.74, 1.36, 0.91, 0.78, 0.76]}}, "r²SCAN": {"distance_along_it_angstrom": [0.0, 0.15, 0.86, 1.25, 1.68, 2.09, 2.51], "uncorrected_energy_eV": [0.0, 0.0, 0.05, 0.18, 0.63, 0.51, 0.47], "lengths_angstrom": {"In34–O97": [3.07, 3.04, 2.66, 2.56, 2.53, 2.52, 2.46], "In39–H231": [2.08, 2.09, 2.07, 2.1, 2.24, 2.31, 2.38], "In40–H231": [2.64, 2.64, 2.56, 2.49, 2.55, 2.53, 2.51], "In46–H231": [2.74, 2.73, 2.72, 2.92, 3.12, 2.97, 2.71], "In48–H231": [2.09, 2.09, 2.19, 2.34, 2.37, 2.39, 2.37], "O97–H232": [0.97, 0.97, 0.98, 1.01, 1.39, 1.82, 2.1], "H231–H232": [2.16, 2.1, 1.72, 1.39, 0.91, 0.78, 0.76]}}}, "hydrogen's_vibrations_in_r²SCAN": {"moving_atoms_with_all_others_held": ["H231", "H232"], "harmonic_modes_per_cm": {"start": [452, 639, 750, 913, 1082, 3591], "top": ["542i", 405, 698, 1150, 1395, 2055], "end": [312, 384, 628, 718, 797, 4036]}, "zero_point_energy_to_add_eV": {"barrier": {"H": -0.107, "D": -0.076}, "reverse_barrier": {"H": -0.073, "D": -0.051}, "reaction_energy": {"H": -0.034, "D": -0.024}}}, "rates": {"about": "Estimates as (kT/h) exp(−barrier/kT), with any zero-point term above, and with no entropy or tunnelling. They are for atoms that already lie as at that end, so the supply of a reactant isn't in them. A barrier under 0.15 eV has none, nor has a path with no top between its ends, or an end that is held or that lies over a dip. The isotope ratio is from the harmonic partition functions of the modes above. An error of 0.1 eV is a factor of 18 at 125 °C, and of 6 at 400 °C.", "forward at 125 °C": {"log10_per_second": {"HSE06": 5.0, "HISS": 3.6, "r²SCAN": 6.6}, "spread_in_decades": 3.0, "rate_over_that_with_D_for_every_moving_H": 2.8}, "forward at 400 °C": {"log10_per_second": {"HSE06": 8.5, "HISS": 7.7, "r²SCAN": 9.4}, "spread_in_decades": 1.7, "rate_over_that_with_D_for_every_moving_H": 2.1}, "reverse at 125 °C": {"log10_per_second": {"HISS": 10.8}, "rate_over_that_with_D_for_every_moving_H": 2.6}, "reverse at 400 °C": {"log10_per_second": {"HISS": 11.9}, "rate_over_that_with_D_for_every_moving_H": 2.1}}, "electrons_in_HSE06": {"gap of bixbyite In₂O₃, eV": 2.6, "start": {"iao_charges": {"H231": -0.25, "H232": 0.36, "In48": 1.21, "In39": 1.15, "In40": 1.21, "In46": 1.25, "O97": -0.72}, "localised orbitals over the valence edge of bixbyite In₂O₃": [{"eV": 5.19, "spin": "both", "filling": 0.0, "largest_shares": {"In48": 0.05, "H231": 0.04, "H232": 0.04, "In46": 0.03}}]}, "top": {"iao_charges": {"H231": -0.17, "H232": 0.21, "In48": 1.27, "In39": 1.2, "In40": 1.21, "In46": 1.25, "O97": -0.81}}, "end": {"iao_charges": {"H231": -0.01, "H232": 0.11, "In48": 1.26, "In39": 1.21, "In40": 1.21, "In46": 1.24, "O97": -0.83}}}, "ends_in_HSE06": {"start": [{"atom": "H231", "bonds_angstrom": {"In39": 2.077, "In48": 2.101}, "bond_angles_degrees": [147.6]}, {"atom": "H232", "bonds_angstrom": {"O97": 0.963}}, {"atom": "In48", "bonds_angstrom": {"O206": 2.045, "H231": 2.101, "O172": 2.105, "O114": 2.186, "O97": 2.216, "O193": 2.218}}, {"atom": "In39", "bonds_angstrom": {"H231": 2.077, "O102": 2.143, "O66": 2.15, "O70": 2.151, "O83": 2.181, "O87": 2.217}}, {"atom": "In40", "bonds_angstrom": {"O81": 2.111, "O101": 2.133, "O72": 2.134, "O85": 2.159, "O66": 2.185}}, {"atom": "In46", "bonds_angstrom": {"O205": 2.048, "O206": 2.054, "O87": 2.131, "O101": 2.17, "O117": 2.227}}, {"atom": "O97", "bonds_angstrom": {"H232": 0.963, "In48": 2.216, "In45": 2.311, "In37": 2.326}, "bond_angles_degrees": [88.5, 95.1, 99.1, 114.2, 120.4, 140.6]}], "end": [{"atom": "H231", "bonds_angstrom": {"H232": 0.762}}, {"atom": "H232", "bonds_angstrom": {"H231": 0.762}}, {"atom": "In48", "bonds_angstrom": {"O206": 2.074, "O97": 2.114, "O172": 2.117, "O193": 2.162, "O114": 2.162}}, {"atom": "In39", "bonds_angstrom": {"O70": 2.065, "O66": 2.125, "O102": 2.145, "O83": 2.149, "O87": 2.169}}, {"atom": "In40", "bonds_angstrom": {"O81": 2.089, "O72": 2.092, "O101": 2.131, "O85": 2.137, "O66": 2.209}}, {"atom": "In46", "bonds_angstrom": {"O205": 2.034, "O206": 2.057, "O87": 2.149, "O101": 2.19, "O117": 2.197}}, {"atom": "O97", "bonds_angstrom": {"In48": 2.114, "In45": 2.227, "In37": 2.249}, "bond_angles_degrees": [96.9, 105.1, 131.2]}]}, "near_atoms_in_HSE06_angstrom": {"start": {"H232": [0.83, 0.49, 0.1], "H231": [-0.63, -1.04, 0.28], "O97": [0.59, 1.26, 0.62], "In48": [-0.31, -0.09, 2.12], "O83": [1.41, -1.11, -2.04], "O81": [-1.43, 1.27, -2.0], "In37": [-0.03, 2.69, -1.12], "In34": [2.78, 0.33, -1.33], "In39": [0.0, -2.47, -1.09], "In40": [-2.68, -0.22, -1.19], "O66": [-1.38, -1.48, -2.41], "O68": [1.38, 1.61, -2.38], "O172": [1.4, -1.23, 2.57], "O206": [-1.97, -1.1, 2.76], "O114": [-1.75, 1.43, 2.76], "O102": [1.31, -3.42, 0.31], "In45": [2.23, 2.66, 1.45], "O103": [-1.36, 3.61, 0.33], "In46": [-2.39, -2.72, 1.56], "O101": [-3.61, -1.52, 0.22], "O85": [-3.72, 1.27, -0.01], "O87": [-1.47, -3.77, -0.05], "O104": [3.62, 1.65, 0.18], "O193": [0.5, 0.93, 3.92], "O86": [1.43, 3.92, -0.16], "Al151": [2.01, -0.02, 3.72], "Al143": [-2.91, 0.12, 3.71], "O117": [-0.83, -3.77, 2.75], "O70": [0.94, -3.88, -2.42], "Al147": [-0.9, 1.92, 4.39], "O72": [-4.16, -1.06, -2.49], "O205": [-4.09, -3.33, 2.52]}, "top, those over 0.1 Å from the start": {"H232": [0.0, 0.0, 0.0], "H231": [-0.54, -0.73, -0.03], "O97": [0.7, 1.1, 0.45], "In48": [-0.2, 0.1, 2.16], "In34": [2.57, 0.36, -1.16], "In39": [0.0, -2.58, -1.21], "O206": [-1.9, -0.97, 2.57], "O114": [-1.71, 1.52, 2.78], "O193": [0.56, 1.0, 3.96]}, "end, those over 0.1 Å from the start": {"H232": [-0.35, -0.44, -0.14], "H231": [-0.86, -0.94, 0.15], "O97": [0.78, 1.2, 0.5], "In48": [-0.15, 0.19, 2.11], "O83": [1.33, -1.17, -2.04], "In37": [-0.05, 2.62, -1.04], "In34": [2.52, 0.38, -1.11], "In39": [-0.02, -2.66, -1.28], "In40": [-2.81, -0.2, -1.27], "O206": [-1.86, -0.91, 2.48], "O114": [-1.69, 1.55, 2.78], "O193": [0.58, 1.04, 3.96], "Al143": [-2.82, 0.17, 3.62], "O70": [0.98, -4.0, -2.48]}}, "run_times": ["r²SCAN relaxation in our DFT code (230 atoms): 73 s on 16 vCPUs (AMD EPYC).", "r²SCAN single point with a search for lower states in our DFT code, 4 runs (230 to 231 atoms): 90 to 113 s each on 16 vCPUs (AMD EPYC).", "sketches of the reaction's routes from a model of springs: 6 s on 2 vCPUs (AMD EPYC).", "searches for saddles and their ends with a learned potential, and not DFT (231 atoms): 41 s on one shared H100.", "r²SCAN single point in our DFT code, 4 runs (231 atoms): 32 to 55 s each on 16 vCPUs (AMD EPYC, Intel Xeon).", "r²SCAN relaxation of a reaction's end in our DFT code, 6 runs (231 atoms): 53 to 175 s each on 16 vCPUs (AMD EPYC, Intel Xeon).", "r²SCAN elastic band in our DFT code (231 atoms): 392 s on 16 vCPUs (AMD EPYC).", "HSE06 relaxation in our DFT code (230 atoms): 186 s on 16 vCPUs (AMD EPYC).", "HSE06 single point with a search for lower states in our DFT code (230 atoms): 371 s on 32 vCPUs (AMD EPYC).", "HSE06 relaxation of a reaction's end in our DFT code, 2 runs (231 atoms): 12 to 13 s each on one H200.", "HSE06 elastic band in our DFT code (231 atoms): 68 s on one H200.", "HSE06 single point with a search for lower states in our DFT code, 3 runs (231 atoms): 28 to 31 s each on one H200.", "HISS single point with a search for lower states in our DFT code, 3 runs (231 atoms): 42 to 44 s each on one H200.", "HISS single point with a search for lower states in our DFT code (230 atoms): 462 s on 32 vCPUs (AMD EPYC).", "r²SCAN displacements of hydrogen in our DFT code, 3 runs (231 atoms): 202 to 253 s each on 16 vCPUs (AMD EPYC, Intel Xeon)."]}